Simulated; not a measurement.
{"formula": "Ag8TiS6", "space_group": "Pna2_1", "property": "elastic stiffness", "method": {"name": "r²SCAN, from the stresses under strains of about 1% with the atoms relaxed, at 0 K", "program": "dft", "known_error": "In our tests of r²SCAN on semiconductors and insulators without moments, the bulk modulus was typically 6% from the measured one (167 crystals), and the shear modulus 4%, mostly too high (57)."}, "notes": ["The constants are the independent ones, in Voigt's notation, with x along a and y in the plane of a and b.", "The first three moduli are a polycrystal's, as Hill's means of Reuss's and Voigt's bounds, and they give the sound speeds and the Debye temperature. The hydrostatic bulk modulus is a single crystal's, in the limit of zero pressure. The minimum conductivity is Cahill's estimate of what vibrations alone would carry in the same solid fully disordered, at high temperature, and isn't the crystal's.", "An elastically stable crystal can still have unstable vibrations.", "The remaining notes are on the crystal's structure and ground state.", "r²SCAN puts Cu's and Ag's filled d levels too high, so such a compound's gap is typically 0.6 to 1.1 eV too narrow, and can close."], "caution": "The crystal's structure or ground state is in some doubt; see the notes after the results.", "structure": {"cell": {"a": 15.195, "b": 7.483, "c": 10.641}, "sites": [["Ag", "4a", 0.0153, 0.0061, 0], ["Ag", "4a", 0.0464, 0.2232, 0.2279], ["Ag", "4a", 0.0847, 0.6079, 0.5602], ["Ag", "4a", 0.0895, 0.5673, 0.9076], ["Ag", "4a", 0.1268, 0.2295, 0.7587], ["Ag", "4a", 0.2281, 1.0107, 0.9452], ["Ag", "4a", 0.2282, 0.8816, 0.5591], ["Ag", "4a", 0.2377, 0.5537, 0.7284], ["Ti", "4a", 0.1251, 0.7412, 0.2327], ["S", "4a", 0.0024, 0.7176, 0.1099], ["S", "4a", 0.1272, -0.0155, 0.3631], ["S", "4a", 0.1241, 0.8027, 0.7478], ["S", "4a", 0.1192, 0.2623, -0.0038], ["S", "4a", 0.121, 0.4856, 0.347], ["S", "4a", 0.2448, 0.7399, 0.1023]], "relaxed_in": "r²SCAN", "starting_structure": "a measured one from the Crystallography Open Database"}, "values": {"bulk_modulus_GPa": 51.4, "shear_modulus_GPa": 8.6, "young_modulus_GPa": 24.3, "poisson_ratio": 0.42, "elastically_stable": true, "elastic_constants_GPa": {"C11": 59.3, "C12": 46.1, "C13": 46.6, "C22": 59.0, "C23": 49.0, "C33": 61.8, "C44": 12.4, "C55": 11.2, "C66": 8.2}, "density_g_per_cm3": 6.06, "hydrostatic_bulk_modulus_GPa": 51.4, "bulk_modulus_bounds_GPa": [51.4, 51.5], "shear_modulus_bounds_GPa": [8.2, 8.9], "universal_anisotropy_index": 0.45, "bulk_over_shear_modulus": 6.01, "young_moduli_along_x_y_z_GPa": [20.0, 16.7, 18.1], "linear_compressibilities_along_x_y_z_per_TPa": [7.59, 6.83, 5.04], "longitudinal_sound_speed_km_per_s": 3.22, "transverse_sound_speed_km_per_s": 1.19, "mean_sound_speed_km_per_s": 1.35, "debye_temperature_K": 148, "minimum_lattice_thermal_conductivity_W_per_m_K": 0.42}, "ground_state": {"method": "r²SCAN", "program": "dft", "energy_above_hull_meV_per_atom": 4, "magnetic_order": "none"}, "notes_on_the_results": {"notes": ["The remaining notes are on the crystal's structure and ground state.", "The crystal's relaxation moved far from the starting structure."]}, "run_times": {"this_property": ["r²SCAN relaxation in a fixed cell for the elastic constants, 7 runs (60 atoms, 48 k-points): from 1.9 min (1 step) to 15 min (7 steps) on 16 vCPUs (Intel Xeon), summing to 75 min.", "r²SCAN single point for the elastic constants (60 atoms, 48 k-points): 2.5 min on 16 vCPUs (Intel Xeon).", "Together these used 21 vCPU-hours."]}}